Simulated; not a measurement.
{"molecule": "AsHMe2", "what": "The cross section and rate for the ionisation of dimethylarsine by electrons, with its polarisability, in the gas", "formula": "C2H7As", "ligands": {"Me": "methyl"}, "about": "Each species is calculated as one molecule in vacuum, in its lowest form found. Molecules are chosen to fill series, and some have never been made.", "series": ["The ions of MHMe2, in the gas", "The ions of AsMe2X, in the gas", "The ions of AsHX2, in the gas", "The ions of AsH₃₋ₙMeₙ, in the gas", "The ions of AsHMeₙ, in the gas"], "method": {"structure": "The lowest form found of the neutral, a singlet, from starts that the learned potential OrbMol-v2 proposed. It was relaxed in ωB97X-D3(BJ), in PySCF.", "cross_section": "The binary-encounter-Bethe (BEB) model of Kim and Rudd (Phys. Rev. A 50, 3954), a formula with no fitted constant, on the binding and kinetic energies of Hartree–Fock orbitals from PySCF 2.15.1. Those are in def2-TZVP. The level with the largest share (96%) of the orbital that ωB97X-D3(BJ)'s ion lacks is moved to ωB97M-V's vertical ionisation energy, as is any that lies above that, and the others keep Hartree–Fock's energies, which are often too deep. The rates depend strongly on those levels, so they're rougher than the peak. It's the total over all the ions that a collision gives, but leaves out excitation followed by autoionisation. Orbitals of like energies are listed together. Atoms beyond Ne have that basis uncontracted, and SBKJC core potentials, after Huo and Kim (Chem. Phys. Lett. 319, 576). Ionisation from those cores is left out.", "on_G₀W₀'s_levels": "The same sum, on ωB97X-D3(BJ)'s orbitals in that basis, with their binding energies from PySCF's G₀W₀ (density-fitted, by analytic continuation), and with no level moved. Each estimates a band of the photoelectron spectrum, without spin–orbit coupling, though beyond about 20 eV a real band often breaks up into satellites. Levels that DFT puts deeper than 40 eV only keep DFT's energies, and are marked so. A level's make-up is Löwdin's, in the free atoms' orbitals.", "dipole_and_polarisability": "ωB97M-V without its VV10 term, in PySCF, with all electrons in x2c-TZVPPall and diffuse functions. The polarisability is the electronic part alone, from the dipole in small static fields."}, "checks_against_measurements": ["On 13 measured peak cross sections of main-group molecules (etchants, CO2 and halides of Si, Ga, Ge and Sn), BEB on Hartree–Fock's levels is off by a mean of 1.54 Å² (20.6%), and it misses the limits that were set beforehand (20% in values, 50% in their differences, and 85% of those with the right sign). Its mean signed error is -9.8%, and its largest is 3.71 Å². Its differences between related molecules are 38% off, and 10 of the 11 that are clearly not zero have the right sign. On those 13, BEB on G₀W₀'s levels is off by 22.7%, and misses the limits too. On 7 more (alcohols, oxides of nitrogen and C2H2), which are too few to judge, the two are off by 12.5% and 20.6%, or 16.1% and 19.5% with a rough value for SiMe4.", "The rates, and the cross sections away from the peak, aren't checked.", "On 240 measured photoelectron bands up to 20 eV, of 50 small closed-shell molecules with no metal (matched in order), G₀W₀ is off by a mean of 0.24 eV (1.6%) and at most 1.0 eV, which passes the limit of 3% that was set beforehand. On 58 measured first bands of closed shells, many with heavy atoms, G₀W₀ is off by a mean of 0.15 eV (1.3%) and at most 0.5 eV, which passes the limit of 3% that was set beforehand. Radicals' aren't checked.", "On 16 measured polarisabilities (of hydrides, halides, three metallocenes and OsO4), ωB97M-V is off by a mean of 0.31 Å³ (3.6%), which passes the limit of 6% that was set beforehand, as do its trends. It had no case like this one, so this counts as unchecked."], "vertical_ionisation_energy_eV": {"ωB97M-V": 9.03, "PBE0-D3(BJ)": 8.98, "r²SCAN-D4": 8.97, "B2GP-PLYP-D3(BJ)": 9.02, "CCSD(T)": 9.1}, "Hartree–Fock_orbitals_[binding_eV,kinetic_eV,electrons]": [[9.2, 17.6, 2, "moved to the ionisation energy"], [11.9, 26.2, 2], [12.3, 20.7, 2], [15.0, 26.3, 4], [15.8, 23.6, 4], [20.3, 17.9, 2], [25.3, 33.5, 2], [26.8, 26.6, 2], [305.4, 435.9, 4]], "BEB_cross_section_Å²": {"10 eV": 0.228, "12 eV": 0.71, "15 eV": 1.86, "20 eV": 4.29, "30 eV": 7.61, "50 eV": 10.0, "70 eV": 10.3, "100 eV": 9.8, "200 eV": 7.47, "500 eV": 4.24, "1000 eV": 2.53}, "its_peak": {"eV": 66, "Å²": 10.4}, "BEB_rate_coefficient_for_Maxwellian_electrons_m³_per_s": {"kT = 2 eV": {"value": 3.8e-16, "with_the_methods'_highest_and_lowest_ionisation_energies": [3.7e-16, 4e-16]}, "kT = 3 eV": {"value": 2.7e-15, "with_the_methods'_highest_and_lowest_ionisation_energies": [2.7e-15, 2.8e-15]}, "kT = 5 eV": {"value": 1.6e-14, "with_the_methods'_highest_and_lowest_ionisation_energies": [1.6e-14, 1.6e-14]}, "kT = 10 eV": {"value": 7.8e-14, "with_the_methods'_highest_and_lowest_ionisation_energies": [7.7e-14, 7.9e-14]}}, "on_G₀W₀'s_levels": {"G₀W₀_levels_[binding_eV,kinetic_eV,electrons,make-up]": [[9.2, 18.5, 2, "64% As 4p"], [11.4, 27.0, 2, "61% C 2p, 26% As 4p"], [11.8, 21.5, 2, "42% H 1s, 30% As 4p"], [14.2, 26.8, 4, "59% C 2p, 36% H 1s"], [14.8, 23.6, 4, "56% C 2p, 34% H 1s"], [18.5, 19.5, 2, "38% As 4s, 26% H 1s"], [22.4, 34.4, 2, "52% C 2s, 39% H 1s"], [23.4, 25.8, 2, "43% C 2s, 30% H 1s"], [279.4, 435.5, 4, "99% C 1s", "DFT's"]], "BEB_cross_section_Å²": {"10 eV": 0.184, "12 eV": 0.714, "15 eV": 2.04, "20 eV": 4.77, "30 eV": 8.41, "50 eV": 10.9, "70 eV": 11.2, "100 eV": 10.5, "200 eV": 7.99, "500 eV": 4.52, "1000 eV": 2.7}, "its_peak": {"eV": 64, "Å²": 11.2}, "BEB_rate_coefficient_for_Maxwellian_electrons_m³_per_s": {"kT = 2 eV": 3.9e-16, "kT = 3 eV": 2.9e-15, "kT = 5 eV": 1.8e-14, "kT = 10 eV": 8.6e-14}, "agreement": "Its first level, at 9.17 eV, is 1% above ωB97M-V's vertical ionisation energy. Its peak is 8% above that on Hartree–Fock's levels, and its rate at kT = 3 eV is 6% above theirs."}, "in_ωB97M-V": {"dipole_moment_D": 0.92, "mean_polarisability_Å³": 9.01}, "atoms_in_ωB97X-D3(BJ)_Å": "As 0.000 0.000 0.000; H 1.117 0.898 -0.510; C -0.990 1.423 0.922; H -0.444 1.725 1.817; H -1.141 2.292 0.280; H -1.961 1.030 1.228; C -1.035 0.010 -1.668; H -2.008 -0.447 -1.477; H -1.183 1.022 -2.046; H -0.518 -0.586 -2.421", "run_times": ["ωB97X-D3(BJ) relaxations of a neutral species, with its vibrations, and its single points in four functionals and with spin–orbit coupling, and its ions at that structure, its Hartree–Fock orbitals and its dipole in small fields, in PySCF (10 atoms): 277 s on 4 vCPUs (AMD EPYC).", "ωB97X-D3(BJ) single points of a neutral and its cation, with the neutral's Hartree–Fock orbitals and G0W0 levels, in PySCF (10 atoms): 27 s on 4 vCPUs (AMD EPYC)."]}